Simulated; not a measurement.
{"formula": "La3BeInS7", "space_group": "P6_3", "property": "surface energy and band edges", "of": {"face": "(1 0 -1 1)", "terminations": ["S, with half a plane of S at 0.32 Å and In at 0.79 Å beneath it as cut", "BeS, with half a plane of S at 0.32 Å, S at 0.43 Å and La at 0.75 Å beneath it as cut"]}, "method": {"name": "r²SCAN on a slab", "program": "dft"}, "notes": ["The cut isn't flat, but goes round some atoms.", "The cut breaks 7.3 La–S (3.00 to 3.12 Å), 2.7 In–S (2.59 to 2.65 Å) and 1.8 Be–S (2.15 Å) bonds per nm², besides 4.5 La–S (3.71 Å) and 0.9 In–In (3.11 Å) contacts, for the two new faces together.", "The slab's two sides differ, so its energy and stress are their means, and any pair of numbers is in the order of the terminations.", "The slab is bare and stoichiometric. A learned potential (PET-OMat) chose its cut.", "The remaining notes are on the crystal's structure and ground state.", "The gap in r²SCAN is typically 20 to 30% too narrow, by our tests."], "caution": "Some of these results are doubtful; see the notes after them.", "values": {"mean_surface_energy_J_per_m2": null, "ionisation_energy_eV": null, "electron_affinity_eV": null}, "structure": {"cell": {"a": 10.202, "c": 6.213}, "sites": [["La", "6c", 0.1416, 0.3947, 0], ["Be", "2b", "1/3", "2/3", 0.4124], ["In", "2a", 0, 0, 0.2943], ["S", "2b", "1/3", "2/3", 0.759], ["S", "6c", 0.0871, 0.2364, 0.5525], ["S", "6c", 0.1133, 0.5916, 0.282]], "relaxed_in": "r²SCAN", "starting_structure": "a calculated one from the Materials Project", "slab": {"atoms": 96, "thickness_A": 20.3, "surface_cell": {"a": 10.2, "b": 11.94, "gamma": 64.7}}}, "ground_state": {"method": "r²SCAN", "program": "dft", "energy_above_hull_meV_per_atom": 76, "magnetic_order": "none"}, "notes_on_the_results": {"notes": ["As cut, the slab has an electric field inside, from a polar cut or from charge that passes between its sides, and it wasn't relaxed. Another termination of this face needn't have one. Such a field tilts a slab's levels, and makes its energy depend on its thickness. So its figures are unreliable, and none is given as a value."], "on_the_method": {"known_error": "None applies, since it gives no value."}}, "run_times": {"this_property": ["The learned potential PET-OMat, first guess at the structure, which DFT may not use (24 atoms): 6 s on 4 vCPUs (AMD EPYC).", "The learned potential PET-OMat, screening and relaxations of candidate slabs, 6 runs: from 58 s (at most 128 atoms, 1 face) to 6.9 min (at most 128 atoms, 13 faces) on 16 vCPUs (AMD EPYC), summing to 16 min.", "r²SCAN single point, 20 runs: from 20 s (24 atoms, 36 k-points) to 7.9 min (96 atoms, 30 k-points, cell with vacuum) on 16 vCPUs (Intel Xeon), summing to 49 min.", "r²SCAN single point (144 atoms, 18 k-points, cell with vacuum): 9.7 min on 32 vCPUs (Intel Xeon).", "r²SCAN single point, 5 runs (24 atoms): from 16 s (16 k-points) to 94 s (63 k-points) on 4 vCPUs (Intel Xeon), summing to 3.6 min.", "r²SCAN relaxation in a fixed cell, 4 runs (cell with vacuum): from 62 s (48 atoms, 6 k-points, 7 steps) to 3.4 min (96 atoms, 6 k-points, 7 steps) on 16 vCPUs, summing to 7.8 min.", "r²SCAN single point with band energies, 2 runs (bands at 14 k-points, cell with vacuum): 2.8 min (72 atoms, 8 k-points) and 6.2 min (96 atoms, 9 k-points) on 16 vCPUs (Intel Xeon).", "r²SCAN single point with band energies, 2 runs (24 atoms, bands at 1 k-point): 24 s (16 k-points) and 40 s (36 k-points) on 4 vCPUs (Intel Xeon).", "HSE06 single point with band energies (24 atoms, 36 k-points, bands at 2 k-points): 64 s on 32 vCPUs (Intel Xeon).", "HSE06 single point, 2 runs (4 k-points, cell with vacuum): 75 s (48 atoms) and 5.9 min (72 atoms) on 16 vCPUs (Intel Xeon).", "Together these used 30 vCPU-hours.", "These runs were for 6 cuts of its faces together."]}}